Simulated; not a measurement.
{"formula": "CuGaO2", "space_group": "Pna2_1", "property": "electric field gradients and quadrupole couplings", "method": {"name": "r²SCAN", "program": "dft", "known_error": "In our tests on 74 crystals, 83 quadrupole couplings of various elements lay typically 10% from the measured ones, and within 25% four times in five, though small ones can be far off."}, "notes": ["The gradients are for atoms at rest. Vzz is the tensor's principal value of largest size. A coupling is the size of eQVzz/h, for the isotope's tabulated quadrupole moment Q (Stone, IAEA, INDC(NDS)-0833, 2021). A site's number counts its element's sites in the structure's order.", "The remaining notes are on the crystal's structure and ground state.", "r²SCAN binds monovalent Cu in oxides too weakly against divalent Cu and the metal, by about 0.1 eV for each Cu atom in our test against measurement. So it makes Cu₂O unstable against CuO and Cu, though the real one is stable.", "r²SCAN puts Cu's and Ag's filled d levels too high, so such a compound's gap is typically 0.8 to 1.5 eV too narrow, and can close."], "caution": "Some of these results are doubtful; see the notes after them.", "structure": {"cell": {"a": 5.501, "b": 6.617, "c": 5.239}, "sites": [["Cu", "4a", 0.0133, 0.1206, 0], ["Ga", "4a", 0.0801, 0.623, -0.0388], ["O", "4a", 0.0585, 0.6029, 0.6082], ["O", "4a", 0.0998, 0.1545, 0.566]], "relaxed_in": "r²SCAN", "starting_structure": "a calculated one from the Materials Project"}, "values": {"sites": {"Cu": {"Vzz_1e21_V_per_m2": -5.88, "asymmetry": 0.97, "isotope": "63Cu", "quadrupole_coupling_size_MHz": 31.3, "highest_NQR_line_MHz": 17.9}, "Ga": {"Vzz_1e21_V_per_m2": -0.7, "asymmetry": 0.5, "isotope": "69Ga", "quadrupole_coupling_size_MHz": 2.9, "highest_NQR_line_MHz": 1.51}, "O1": {"Vzz_1e21_V_per_m2": -5.99, "asymmetry": 0.75, "isotope": "17O", "quadrupole_coupling_size_MHz": 3.71, "highest_NQR_line_MHz": 1.02}, "O2": {"Vzz_1e21_V_per_m2": -5.29, "asymmetry": 0.91, "isotope": "17O", "quadrupole_coupling_size_MHz": 3.27, "highest_NQR_line_MHz": 0.878}}}, "ground_state": {"method": "r²SCAN", "program": "dft", "energy_above_hull_meV_per_atom": 174, "magnetic_order": "none"}, "notes_on_the_results": {"notes": ["By Löwdin's projections, Cu's d orbitals hold 9.78 electrons, and dxy + dx²−y² − (dxz + dyz)/2 − dz² is +0.14, with z along the axis of Vzz. These counts move charge from anions to cations, so they compare only between sites with like neighbours, and to about 0.03 electron. A positive imbalance makes Vzz more positive, but uneven p orbitals, which aren't counted, often outweigh it.", "Where the asymmetry is near 1, Vzz's sign and axis say little.", "The remaining notes are on the crystal's structure and ground state.", "The crystal lies 174 meV per atom above another structure of this formula, one from the Materials Project in space group R-3m."]}, "run_times": {"this_property": ["r²SCAN single point with electric field gradients (16 atoms, 200 k-points): 34 s on 4 vCPUs (Intel Xeon).", "r²SCAN single point (16 atoms, 200 k-points): 29 s on 4 vCPUs (AMD EPYC).", "Together these used 4.2 vCPU-minutes."]}}